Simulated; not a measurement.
{"material": "amorphous SiO₂/largely crystalline HfO₂ with an oxide layer of 50% Ba and 50% P", "family": "dipole layers between amorphous silica and largely crystalline hafnia", "design": {"dopant": "P", "codopant": "Ba", "share": 50}, "added_cations_1e14_per_cm2": {"Ba": 3.63, "P": 3.63}, "method": "Learned potentials made this structure. NEP89 quenched the two films, and PET-MAD relaxed them, and then, with every mass set to 25 u, melted the middle of the stack at 5000 K, held it at 3200 K for 4.5 ps, cooled it to 1400 K in 9 ps and then to 100 K, and relaxed it. r²SCAN at 500 eV (PAW, Γ point, dipole correction) then relaxed it for up to 12 steps, towards 0.12 eV/Å. Atoms tagged 0 stayed where the potentials put them, and those tagged 2 moved as one body. The undoped stacks' and crystalline oxides' values were calculated beforehand in the DFT code, with the same PAW files. A threshold shift is the vacuum step of a blank, which is the same stack with a layer of HfO₂, less this stack's. In trials with P alone, no chain of bonds joined the silica to the hafnia in 3 of 16 cells. The shift of such a cell is that of two separate faces with the oxide between them, and not of a bonded gate stack.", "check_against_measurements": "This method missed its check: for six elements, differences between mean shifts were 0.32 V off, where 0.25 was allowed and predicting no change gives 0.44. That supports a large change's direction, and not its size. The other quantities are unchecked. No measured shift was compared for Ba. No measured shift was compared for P.", "limits": "There is no silicon channel, gate metal or fixed charge, and the layer was put at the interface by hand. The potentials have no explicit long-range electrostatics. PET-MAD's energies favour large dipoles more than r²SCAN's do, so it probably exaggerates differences between layers. The slab's free faces can set its gap. The melt's height is fixed by an assumed volume for each oxide, which the added thickness mostly repeats.", "note": "This is one small glass. Its step scatters from glass to glass by 0.6 to 1.2 V, depending on the layer, so only the mean of many is a prediction. A state's shares are as the DFT code divides it among the atoms, and another division would give other shares.", "zero_of_the_shifts": "The blank only adds HfO₂ to HfO₂, which should shift nothing, yet its vacuum step lies 0.26 ± 0.05 V from that of the stack with no layer, for an unknown cause. So the zero of these shifts is unsure by about that much, and those from the blank were mostly more negative than the measured ones.", "threshold_shift_of_all_cells_V": {"mean": -0.84, "standard_error": 0.082, "cells": 128, "mean_from_the_stack_with_no_layer": -0.575}, "r2SCAN": {"vacuum_step_hafnia_less_silica_eV": 0.511, "slab_gap_eV": 3.303, "highest_filled_state_shares": {"O": 0.96, "Si": 0.0, "Hf": 0.04, "Ba": 0.0, "P": 0.0}, "lowest_empty_state_shares": {"O": 0.52, "Si": 0.09, "Hf": 0.0, "Ba": 0.38, "P": 0.0}, "threshold_shift_V": -1.74, "largest_force_left_eV_per_angstrom": 0.144, "dopants": {"Ba": {"effective_coordination_number": 4.94, "oxygen_bond_angstrom": 2.695, "share_of_its_oxygens_on_Si": 0.42, "share_of_its_oxygens_on_Hf": 0.37}, "P": {"effective_coordination_number": 3.95, "oxygen_bond_angstrom": 1.542, "share_of_its_oxygens_on_Si": 0.06, "share_of_its_oxygens_on_Hf": 0.69}}, "Si_O_Si_bridges": 46, "oxygens_on_one_Si": 4, "O_O_bonds": 0}, "structure_from_the_learned_potentials": {"cell_angstrom": [10.5, 10.5, 30.0], "elements": "O Si O O Si Si O O O O O Si O Si O Si O O Si O O O O Si Si O Si O Si O Si O O O Si Si O O Si O O O Si O Si O Si Si Si O O O Si Si O O O Si O O O O O O O Si O O O O O O O O O Hf Hf O O O O O O O O Hf O O O O O O O Hf O O O O O O Hf Hf O O O O Hf O Hf Hf O O O Hf Hf O O O O Hf O O O Hf O Hf O O O Hf Hf Hf O Hf O Hf O Hf Hf Hf Hf O O Hf O O O O O O O Ba O O Ba P O Ba P Ba O P P O O O", "tags": "1000001100100110001011011011110010101011100100010011000011100010000010102122111222221221122212122111122111111221111212211121222222222211112211111111111111111111111111", "positions_angstrom": [[8.324, 9.468, 9.597], [5.124, 1.172, 6.206], [5.323, 3.706, 8.544], [8.865, 1.651, 5.909], [7.66, 2.62, 6.427], [10.136, 1.412, 6.879], [7.58, 1.244, 12.311], [3.564, 0.416, 10.414], [8.237, 4.099, 6.175], [4.528, 6.225, 8.55], [0.252, 8.362, 12.454], [8.641, 9.618, 8.036], [7.549, 8.554, 5.184], [3.296, 0.941, 11.909], [2.895, 2.509, 11.92], [0.167, 6.698, 8.57], [8.772, 8.165, 7.334], [3.753, 8.69, 9.011], [2.71, 9.946, 9.399], [9.89, 0.076, 7.757], [9.293, 4.221, 10.097], [4.86, 1.017, 12.537], [0.75, 8.021, 7.773], [9.722, 7.333, 11.616], [0.684, 9.902, 13.029], [2.434, 0.303, 8.069], [7.254, 8.7, 10.528], [8.214, 7.914, 11.557], [2.25, 3.762, 11.043], [3.36, 4.355, 9.959], [5.025, 7.752, 8.594], [9.002, 6.321, 5.365], [6.086, 1.758, 10.269], [10.246, 2.674, 7.907], [9.134, 1.632, 11.933], [6.013, 2.256, 8.74], [10.104, 0.508, 12.587], [3.163, 4.462, 7.146], [10.108, 2.912, 9.548], [2.028, 4.984, 12.006], [6.271, 9.727, 11.289], [3.552, 1.296, 5.825], [1.809, 5.321, 6.844], [2.23, 10.431, 12.681], [9.44, 5.14, 6.393], [1.423, 5.681, 8.397], [2.34, 0.419, 6.46], [8.804, 4.486, 11.675], [8.935, 7.883, 5.725], [7.305, 10.165, 7.311], [1.546, 9.286, 10.201], [9.4, 3.142, 12.473], [4.047, 4.688, 8.538], [1.264, 8.144, 6.224], [5.156, 1.198, 7.843], [0.493, 4.634, 6.124], [6.217, 7.767, 9.701], [6.2, 0.812, 11.581], [9.401, 1.643, 10.318], [9.471, 5.82, 7.871], [0.996, 1.225, 6.054], [10.416, 8.448, 5.321], [7.24, 4.602, 11.835], [2.024, 6.709, 5.978], [6.22, 2.295, 5.716], [6.49, 9.203, 6.263], [7.465, 2.416, 8.032], [5.609, 8.139, 7.118], [10.371, 7.086, 10.114], [2.268, 9.375, 5.937], [1.115, 3.064, 10.121], [5.518, 10.246, 5.528], [4.448, 5.058, 24.766], [2.386, 3.496, 19.769], [6.932, 10.306, 22.999], [8.407, 3.307, 24.385], [9.38, 6.809, 20.65], [8.323, 5.086, 20.894], [9.941, 0.581, 16.416], [1.682, 3.303, 23.0], [4.45, 8.555, 24.763], [6.929, 3.308, 23.003], [9.654, 3.315, 22.798], [4.45, 1.556, 24.763], [0.714, 9.774, 14.658], [5.817, 5.058, 23.293], [4.407, 10.309, 22.806], [3.212, 8.336, 20.537], [5.536, 1.501, 21.15], [1.682, 6.803, 23.002], [2.007, 1.551, 24.813], [9.702, 1.559, 24.752], [0.135, 10.491, 19.158], [0.568, 5.054, 23.285], [8.249, 1.556, 20.904], [7.262, 8.558, 24.814], [2.007, 5.051, 24.815], [3.031, 1.447, 20.931], [2.655, 10.309, 19.091], [6.245, 5.018, 17.477], [9.373, 10.314, 20.724], [0.572, 8.553, 23.282], [4.403, 6.809, 22.807], [0.25, 3.163, 16.027], [8.319, 8.514, 21.023], [0.129, 6.825, 18.999], [1.547, 1.568, 19.491], [0.291, 1.623, 21.164], [6.778, 8.618, 19.648], [0.572, 1.553, 23.282], [7.262, 1.556, 24.813], [7.771, 6.848, 19.171], [7.953, 10.192, 19.239], [6.802, 1.471, 19.391], [4.2, 3.183, 20.703], [2.007, 8.555, 24.813], [5.443, 10.294, 19.05], [6.931, 6.806, 23.003], [1.684, 10.304, 22.997], [9.159, 2.328, 17.246], [5.194, 2.845, 19.006], [5.678, 8.873, 21.218], [9.7, 5.059, 24.759], [9.341, 3.274, 20.688], [9.702, 8.555, 24.754], [8.408, 6.805, 24.386], [4.402, 3.312, 22.808], [9.655, 6.808, 22.798], [7.26, 5.056, 24.816], [3.153, 3.302, 24.392], [8.408, 10.305, 24.383], [5.819, 1.556, 23.291], [9.658, 10.307, 22.798], [3.154, 10.303, 24.389], [0.375, 8.599, 20.96], [6.76, 5.055, 19.473], [2.796, 3.403, 15.532], [1.57, 5.281, 19.325], [3.154, 6.803, 24.392], [5.82, 8.557, 23.291], [4.183, 10.287, 20.649], [0.35, 5.031, 20.971], [5.608, 4.715, 21.042], [1.286, 8.808, 19.07], [1.589, 4.686, 17.382], [0.759, 8.96, 17.022], [6.048, 3.518, 15.465], [2.04, 2.139, 17.504], [8.327, 4.028, 16.49], [5.15, 7.074, 19.318], [3.251, 5.783, 20.433], [2.59, 7.218, 11.083], [2.684, 7.12, 18.545], [7.84, 3.358, 19.194], [9.703, 6.324, 16.199], [1.685, 3.338, 16.548], [10.301, 2.822, 18.889], [4.626, 1.768, 16.729], [10.314, 9.662, 15.996], [5.287, 4.154, 13.161], [9.604, 5.846, 12.252], [6.896, 4.61, 16.14], [3.693, 7.095, 19.76], [7.153, 5.785, 15.226], [7.357, 1.542, 17.414], [9.159, 8.75, 15.692]]}, "structure_after_r2SCAN": {"cell_angstrom": [10.5, 10.5, 30.0], "elements": "O Si O O Si Si O O O O O Si O Si O Si O O Si O O O O Si Si O Si O Si O Si O O O Si Si O O Si O O O Si O Si O Si Si Si O O O Si Si O O O Si O O O O O O O Si O O O O O O O O O Hf Hf O O O O O O O O Hf O O O O O O O Hf O O O O O O Hf Hf O O O O Hf O Hf Hf O O O Hf Hf O O O O Hf O O O Hf O Hf O O O Hf Hf Hf O Hf O Hf O Hf Hf Hf Hf O O Hf O O O O O O O Ba O O Ba P O Ba P Ba O P P O O O", "tags": "1000001100100110001011011011110010101011100100010011000011100010000010102122111222221221122212122111122111111221111212211121222222222211112211111111111111111111111111", "positions_angstrom": [[8.345, 9.454, 9.596], [5.124, 1.172, 6.206], [5.323, 3.706, 8.544], [8.865, 1.651, 5.909], [7.66, 2.62, 6.427], [10.136, 1.412, 6.879], [7.652, 1.185, 12.279], [3.613, 0.451, 10.359], [8.237, 4.099, 6.175], [4.528, 6.225, 8.55], [0.274, 8.337, 12.279], [8.641, 9.618, 8.036], [7.549, 8.554, 5.184], [3.367, 0.966, 11.866], [3.018, 2.542, 11.842], [0.167, 6.698, 8.57], [8.772, 8.165, 7.334], [3.753, 8.69, 9.011], [2.736, 9.957, 9.403], [9.89, 0.076, 7.757], [9.437, 4.21, 10.076], [4.915, 0.989, 12.51], [0.75, 8.021, 7.773], [9.699, 7.292, 11.601], [0.785, 9.833, 12.881], [2.434, 0.303, 8.069], [7.268, 8.68, 10.515], [8.183, 7.858, 11.546], [2.256, 3.735, 11.01], [3.353, 4.42, 9.965], [5.025, 7.752, 8.594], [9.002, 6.321, 5.365], [6.117, 1.76, 10.263], [10.246, 2.674, 7.907], [9.201, 1.593, 11.938], [6.013, 2.256, 8.74], [10.168, 0.46, 12.589], [3.163, 4.462, 7.146], [10.18, 2.87, 9.548], [1.906, 4.93, 11.969], [6.297, 9.722, 11.259], [3.552, 1.296, 5.825], [1.809, 5.321, 6.844], [2.301, 10.453, 12.582], [9.44, 5.14, 6.393], [1.423, 5.681, 8.397], [2.34, 0.419, 6.46], [8.836, 4.444, 11.615], [8.935, 7.883, 5.725], [7.305, 10.165, 7.311], [1.57, 9.3, 10.204], [9.436, 3.12, 12.448], [4.047, 4.688, 8.538], [1.264, 8.144, 6.224], [5.156, 1.198, 7.843], [0.493, 4.634, 6.124], [6.231, 7.763, 9.676], [6.26, 0.803, 11.57], [9.464, 1.612, 10.317], [9.471, 5.82, 7.871], [0.996, 1.225, 6.054], [10.416, 8.448, 5.321], [7.271, 4.53, 11.624], [2.024, 6.709, 5.978], [6.22, 2.295, 5.716], [6.49, 9.203, 6.263], [7.465, 2.416, 8.032], [5.609, 8.139, 7.118], [10.338, 7.059, 10.092], [2.268, 9.375, 5.937], [1.214, 2.954, 10.053], [5.518, 10.246, 5.528], [4.697, 4.014, 24.126], [2.643, 2.455, 19.09], [7.181, 9.263, 22.359], [8.656, 2.264, 23.746], [9.632, 5.783, 20.022], [8.556, 4.061, 20.262], [9.962, -0.407, 16.238], [1.931, 2.26, 22.36], [4.699, 7.512, 24.123], [7.178, 2.264, 22.363], [9.904, 2.272, 22.158], [4.699, 0.513, 24.124], [1.002, 9.429, 14.44], [6.066, 4.014, 22.653], [4.657, 9.265, 22.166], [3.446, 7.275, 19.875], [5.765, 0.46, 20.502], [1.932, 5.76, 22.362], [2.257, 0.508, 24.174], [9.951, 0.515, 24.112], [0.412, 9.418, 18.621], [0.818, 4.011, 22.645], [8.47, 0.548, 20.236], [7.511, 7.514, 24.174], [2.256, 4.008, 24.175], [3.26, 0.418, 20.296], [2.906, 9.271, 18.462], [6.399, 4.013, 16.905], [9.586, 9.303, 20.104], [0.821, 7.509, 22.643], [4.653, 5.766, 22.168], [0.386, 2.032, 15.401], [8.558, 7.484, 20.369], [0.381, 5.798, 18.358], [1.793, 0.53, 18.855], [0.521, 0.608, 20.524], [7.022, 7.59, 19.004], [0.822, 0.509, 22.642], [7.512, 0.512, 24.173], [8.036, 5.825, 18.497], [8.188, 9.177, 18.588], [6.998, 0.428, 18.747], [4.429, 2.152, 20.07], [2.257, 7.511, 24.174], [5.677, 9.259, 18.408], [7.18, 5.763, 22.364], [1.934, 9.261, 22.357], [9.261, 1.49, 16.721], [5.409, 1.809, 18.373], [5.92, 7.837, 20.564], [9.95, 4.016, 24.119], [9.59, 2.252, 20.072], [9.952, 7.512, 24.114], [8.657, 5.762, 23.747], [4.652, 2.269, 22.168], [9.904, 5.764, 22.158], [7.51, 4.013, 24.176], [3.402, 2.259, 23.752], [8.658, 9.262, 23.744], [6.069, 0.513, 22.652], [9.907, 9.264, 22.158], [3.404, 9.259, 23.75], [0.62, 7.511, 20.363], [7.005, 4.05, 18.871], [2.899, 2.404, 14.839], [1.795, 4.21, 18.67], [3.403, 5.759, 23.752], [6.07, 7.514, 22.652], [4.424, 9.253, 20.018], [0.59, 3.993, 20.322], [5.855, 3.673, 20.408], [1.556, 7.754, 18.522], [1.712, 3.634, 16.708], [0.93, 7.973, 16.478], [6.249, 2.696, 14.79], [2.257, 1.104, 16.836], [8.524, 3.207, 15.832], [5.396, 6.005, 18.706], [3.48, 4.717, 19.793], [2.557, 7.148, 11.076], [2.946, 6.036, 17.884], [8.122, 2.349, 18.492], [9.926, 5.518, 15.684], [1.823, 2.278, 15.893], [10.568, 1.849, 18.285], [4.87, 0.839, 16.017], [10.517, 8.851, 15.575], [5.29, 4.118, 12.989], [9.597, 5.807, 12.24], [7.072, 3.739, 15.558], [3.931, 6.022, 19.116], [7.219, 5.01, 14.738], [7.473, 0.626, 16.75], [9.496, 7.95, 14.933]]}, "run_times": ["melt and quench of 2 cells with the learned potential PET-MAD, 64 runs (166 atoms): 2,567 to 7,205 s each on 4 vCPUs (AMD EPYC, Intel Xeon).", "r²SCAN relaxation, 128 runs (166 atoms): 124 to 1,775 s each on 16 vCPUs (AMD EPYC, Intel Xeon).", "HSE06 single point, 4 runs (166 atoms): 391 to 830 s each on 16 vCPUs (AMD EPYC)."]}